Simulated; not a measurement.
{"formula": "SrV6O11", "space_group": "Cc", "property": "magnetic ordering temperature, exchange couplings and magnons", "method": {"name": "r²SCAN+U (U = 1 eV on V) fit to collinear orders' energies, with a classical Monte Carlo", "program": "The DFT code and UppASD 6.0.2", "known_error": "On oxides and fluorides with a U it was mostly too low, and came within a quarter of the measured ordering temperature for 7 of 9 in our first test but only 1 of 11 in a second, where it gave 0.1 to 2 times the measured one, and it was far too high for a ferromagnetic iodide."}, "notes": ["These values belong to the calculated collinear order, which may well not be the real one, and another order would have others.", "The model leaves out anisotropy, which can hold a collinear order against a small gain.", "The Curie–Weiss temperature is much rougher than an ordering temperature, and can have the wrong sign where couplings compete.", "A coupling's neighbours are the number of such pairs that an atom of its first site has, on average.", "With a U the couplings and magnons may still be too strong. Classical spins order too low, which can hide that in the temperature.", "An element's sites are numbered as they come in the structure.", "The remaining notes are on the crystal's structure and ground state.", "In our tests on oxides, the gap in r²SCAN with a U missed measured ones by 0.5 eV on average, and was about as often too wide as too narrow.", "r²SCAN+U can choose the wrong magnetic order, or give one to a crystal that really has none.", "With a U, an order of the d orbitals can distort a crystal far more than it really does."], "caution": "Some of these results are doubtful; see the notes after them.", "structure": {"cell": {"a": 5.865, "b": 9.997, "c": 13.029, "beta": 90.26}, "sites": [["Sr", "4a", 0, 0.1691, 0], ["V", "4a", 0.0009, 0.4993, 0.6049], ["V", "4a", 0.0057, 0.0025, 0.7487], ["V", "4a", 0.0057, 0.1631, 0.4974], ["V", "4a", 0.0069, 0.499, 0.893], ["V", "4a", 0.2531, 0.2481, 0.7483], ["V", "4a", 0.2553, 0.2507, 0.2496], ["O", "4a", 0.0029, 0.1624, 0.3396], ["O", "4a", 0.0041, 0.1622, 0.6572], ["O", "4a", 0.006, 0.3272, 0.1674], ["O", "4a", 0.01, 0.3251, 0.8309], ["O", "4a", 0.0104, 0.3491, 0.4991], ["O", "4a", 0.2326, 0.4223, 0.9997], ["O", "4a", 0.2444, 0.0841, 0.8317], ["O", "4a", 0.2449, 0.085, 0.1671], ["O", "4a", 0.2698, 0.0825, 0.4989], ["O", "4a", 0.2746, 0.4138, 0.3309], ["O", "4a", 0.2761, 0.4141, 0.6697]], "relaxed_in": "r²SCAN+U (U = 1 eV on V)", "starting_structure": "a measured one from the Crystallography Open Database"}, "values": {"curie_temperature_K": null, "mean_field_temperature_K": null, "curie_weiss_temperature_K": 70, "model_keeps_the_order": false, "magnon_bandwidth_meV": null, "mean_spins_with_what_they_induce_μB": {"V4": 2.0, "V1": 2.0, "V3": 1.0, "V2": 1.0, "V6": 2.0, "V5": 2.0}, "chief_couplings": [{"pair": "V4–V1", "distance_Å": 2.76, "neighbours": 1, "spins": "parallel", "J_meV": -4.9}, {"pair": "V2–V6", "distance_Å": 2.87, "neighbours": 1, "spins": "opposed", "J_meV": -6.0}, {"pair": "V2–V6", "distance_Å": 2.92, "neighbours": 1, "spins": "opposed", "J_meV": -12.5}, {"pair": "V6–V5", "distance_Å": 2.92, "neighbours": 1, "spins": "opposed", "J_meV": -37.6}, {"pair": "V6–V5", "distance_Å": 2.95, "neighbours": 1, "spins": "opposed", "J_meV": -25.4}, {"pair": "V2–V5", "distance_Å": 2.94, "neighbours": 1, "spins": "parallel", "J_meV": 3.4}, {"pair": "V1–V5", "distance_Å": 3.44, "neighbours": 1, "spins": "parallel", "J_meV": 10.7}, {"pair": "V4–V6", "distance_Å": 3.45, "neighbours": 1, "spins": "opposed", "J_meV": 7.2}, {"pair": "V1–V6", "distance_Å": 3.45, "neighbours": 1, "spins": "opposed", "J_meV": 12.4}, {"pair": "V1–V6", "distance_Å": 3.46, "neighbours": 1, "spins": "opposed", "J_meV": 13.0}, {"pair": "V4–V5", "distance_Å": 3.46, "neighbours": 1, "spins": "parallel", "J_meV": 16.4}, {"pair": "V4–V5", "distance_Å": 3.46, "neighbours": 1, "spins": "parallel", "J_meV": 10.1}, {"pair": "V1–V2", "distance_Å": 3.46, "neighbours": 1, "spins": "parallel", "J_meV": 13.6}, {"pair": "V1–V2", "distance_Å": 3.5, "neighbours": 1, "spins": "parallel", "J_meV": 8.8}, {"pair": "V4–V2", "distance_Å": 3.48, "neighbours": 1, "spins": "parallel", "J_meV": 14.7}, {"pair": "V4–V2", "distance_Å": 3.48, "neighbours": 1, "spins": "parallel", "J_meV": 9.2}, {"pair": "V4–V3", "distance_Å": 3.61, "neighbours": 1, "spins": "parallel", "J_meV": 7.2}, {"pair": "V4–V3", "distance_Å": 3.63, "neighbours": 1, "spins": "parallel", "J_meV": 12.7}, {"pair": "V1–V3", "distance_Å": 3.61, "neighbours": 1, "spins": "parallel", "J_meV": 16.1}, {"pair": "V1–V3", "distance_Å": 3.67, "neighbours": 1, "spins": "parallel", "J_meV": 6.9}, {"pair": "V3–V2", "distance_Å": 3.65, "neighbours": 1, "spins": "parallel", "J_meV": 6.7}]}, "ground_state": {"method": "r²SCAN+U", "program": "dft", "energy_above_hull_meV_per_atom": 5, "magnetic_order": "ferrimagnetic"}, "notes_on_the_results": {"notes": ["The couplings are from the energies of collinear orders, with the relaxed crystal held. 55 runs were made, in cells of up to 72 atoms, of which 5 are left out, for moments that changed their sizes or directions. The k-meshes have 30 to 50 points.", "They are fitted to E = −Σ J e·e over pairs of unit vectors, so a positive J favours parallel spins. There are 31 couplings, out to 3.7 Å, which take in those of longer bonds. Of the couplings, 10 are too small to tell from none, and taken as none. The fit misses the energies by 1.5 meV per spin, where those energies span 70 meV per spin. So large a misfit could hide weak couplings that matter, so the results are rough.", "All of one atom's couplings add up to: V4 +58.2, V1 +25.9, V3 +49.5, V2 +74.8, V6 +49.0, V5 +104 meV. In such a sum each counts as positive where it favours this order. In the model, parallel spins lie 16 meV per spin above this order, with the structure held.", "Cooled in UppASD, the model ends in a spiral or canted state, 0.34 meV per spin below this order. That gain is 1.1% of the cooled state's energy. In that state the V2–V6 pairs at 2.92 Å that are opposed in this order have a mean cosine of −0.58, and the V1–V6 pairs at 3.45 Å that are opposed in this order have a mean cosine of −0.04. The gain is under twice what the fit misses its own energies by, so it doesn't show which state is really lower.", "In a classical Monte Carlo (UppASD) the cooled state orders at 123 K, against 282 K in mean field. Since that state isn't the collinear order that was calculated, neither of its temperatures is given as a value. In a ferrimagnet the Curie–Weiss temperature describes only the susceptibility far above the transition, and says little about the transition itself.", "With the same couplings, quantum spins that all had one S would have mean-field and Curie–Weiss temperatures (S + 1)/S times as large as these classical ones. But the model's moments differ in size, and if the real spins do too, no such factor holds.", "The remaining notes are on the crystal's structure and ground state.", "The crystal's structure is within 0.1 Å of space group Ama2.", "The crystal's relaxation began in space group P6_3mc with 36 atoms in the primitive cell, and didn't keep that symmetry."]}, "run_times": {"this_property": ["r²SCAN+U single point, 55 runs (spin-polarised): from 47 s (36 atoms, 50 k-points) to 18 min (72 atoms, 30 k-points) on 16 vCPUs, summing to 4.8 h.", "UppASD, classical Heisenberg Monte Carlo temperature scan with the model's ground state (12 spins and 42 couplings per cell, supercells of some thousands of spins): 34 s on 16 vCPUs (Intel Xeon).", "Together these used 77 vCPU-hours."]}}